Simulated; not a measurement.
{"formula": "ZnCrN2", "space_group": "Pna2_1", "property": "surface energy and work function", "of": {"face": "(1 0 0)", "termination": "ZnCrN2, with ZnCrN2 at 0.92 Å beneath it as cut"}, "method": {"name": "r²SCAN on a slab", "program": "dft", "known_error": "In our r²SCAN tests on four faces of Fe and Ni, work functions were 0.25 to 1.0 eV too low, and Fe's mean surface energy matched measurement; other magnets' are untested."}, "notes": ["The slab was started in the crystal's magnetic order, and no other was tried at the face.", "The surface stress is rough: in our test on one face of a metal, it went from 0.8 to 1.9 N/m with the mesh and the thickness.", "The moments are sizes, for each element's outermost atoms, however deep those lie. Each is within a sphere whose radius is about 0.4 of its atom's shortest bond, so a change in that bond at the face changes the value by that alone.", "The cut breaks 6.1 Cr–N (1.86 Å) and 6.1 Zn–N (2.03 Å) bonds per nm², for the two new faces together.", "The slab is bare and stoichiometric. A learned potential (PET-OMat) chose its cut and starting positions, from which r²SCAN relaxed it. A reconstruction may have been missed, and no other thickness was tried.", "The remaining notes are on the crystal's structure and ground state.", "r²SCAN can give a metal moments that are too large, or that the real one lacks, and can choose the wrong order."], "caution": "The crystal's structure or ground state is in some doubt; see the notes after the results.", "values": {"surface_energy_J_per_m2": 1.35, "work_function_eV": 3.93, "tensile_surface_stress_averaged_over_directions_N_per_m": -0.7, "outer_atoms_move_out_from_slab_middle_A": {"N": -0.11, "Cr": -0.08, "Zn": -0.33}, "moment_within_spheres_of_topmost_atoms_μB": {"Cr": 2.12}, "their_moment_within_spheres_in_the_crystal_μB": {"Cr": 1.7}}, "structure": {"cell": {"a": 5.511, "b": 6.328, "c": 5.162}, "sites": [["Zn", "4a", 0.0891, 0.122, 0], ["Cr", "4a", 0.076, 0.6268, 0.0025], ["N", "4a", 0.0667, 0.612, 0.641], ["N", "4a", 0.1007, 0.1394, 0.6058]], "relaxed_in": "r²SCAN", "starting_structure": "a calculated one from the Materials Project", "slab": {"atoms": 32, "thickness_A": 11.0, "surface_cell": {"a": 5.16, "b": 6.33, "gamma": 90.0}}}, "ground_state": {"method": "r²SCAN", "program": "dft", "energy_above_hull_meV_per_atom": 57, "magnetic_order": "ferromagnetic"}, "notes_on_the_results": {"notes": ["The remaining notes are on the crystal's structure and ground state.", "The ground state's bands, in r²SCAN, touch or overlap only slightly, and that functional can close a real gap."]}, "run_times": {"this_property": ["The learned potential PET-OMat, first guess at the structure, which DFT may not use (16 atoms): 11 s on 4 vCPUs (Intel Xeon).", "The learned potential PET-OMat, screening and relaxations of candidate slabs, 4 runs: from 62 s (at most 96 atoms, 1 face) to 4.7 min (at most 96 atoms, 12 faces) on 16 vCPUs, summing to 8.9 min.", "r²SCAN relaxation in a fixed cell, 3 runs (32 atoms, spin-polarised, cell with vacuum): from 56 s (42 k-points, 5 steps) to 82 s (42 k-points, 6 steps) on 16 vCPUs, summing to 3.3 min.", "r²SCAN single point, 6 runs (spin-polarised): from 43 s (16 atoms, 1,210 k-points) to 3.6 min (32 atoms, 99 k-points, cell with vacuum) on 16 vCPUs, summing to 13 min.", "r²SCAN single point with band energies (32 atoms, 99 k-points, bands at 29 k-points, spin-polarised, cell with vacuum): 2.8 min on 16 vCPUs (Intel Xeon).", "Together these used 7.5 vCPU-hours.", "These runs were for 3 cuts of its faces together."]}}